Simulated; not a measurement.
{"formula": "Hf3Ir2In3", "space_group": "P-62m", "property": "Mössbauer parameters", "of": {"nucleus": "193Ir"}, "method": {"name": "r²SCAN", "program": "dft", "known_error": "These runs use's own PAW data, which differ from the ground state's."}, "notes": ["Spin–orbit coupling is left out, which can move the gradients at and beside Hf, Ir and In. In our tests it moved some heavy elements' by next to nothing, and Bi's in Bi₂Se₃ by over half."], "structure": {"cell": {"a": 7.505, "c": 3.231}, "sites": [["Hf", "3f", 0.421, 0, 0], ["Ir", "2d", "1/3", "2/3", 0.5], ["In", "3g", 0.769, 0, 0.5]], "relaxed_in": "r²SCAN", "starting_structure": "a calculated one from the Open Quantum Materials Database"}, "values": {"sites": {"Ir": {"isomer_shift_mm_per_s": 1.55, "quadrupole_splitting_mm_per_s": 3.28, "Vzz_1e21_V_per_m2": 21.3, "asymmetry": 0, "Vzz_axis": "along c"}}}, "ground_state": {"method": "r²SCAN", "program": "dft", "energy_above_hull_meV_per_atom": 0, "magnetic_order": "none"}, "notes_on_the_results": {"notes": ["The parameters are for atoms at rest. Velocities are for the γ ray of 73 keV. The splitting has the sign of eQVzz, for the ground level's tabulated quadrupole moment Q of +751 mb (Stone, IAEA, INDC(NDS)-0833, 2021).", "By Löwdin's projections in the DFT code, Ir's d orbitals hold 7.99 electrons, and dxy + dx²−y² − (dxz + dyz)/2 − dz² is +0.07, with z along the axis of Vzz. These counts move charge from anions to cations, so they compare only between sites with like neighbours, and to about 0.03 electron. A positive imbalance makes Vzz more positive, but uneven p orbitals, which aren't counted, often outweigh it.", "The isomer shift is against Ir metal, from the density at the nucleus by a straight line that is fitted to the measured shifts of 7 sites. So few sites make the known error itself unsure, and five of them are complex ions, which we calculated in salts of our own choice."]}, "run_times": {"this_property": ["r²SCAN single point with electric field gradients (8 atoms, 3,025 k-points): 98 s on 4 vCPUs (Intel Xeon).", "r²SCAN single point with electric field gradients on a coarser k-mesh as a check (8 atoms, 1,620 k-points): 85 s on 4 vCPUs (Intel Xeon).", "r²SCAN single point (8 atoms, 735 k-points): 35 s on 4 vCPUs (AMD EPYC).", "Together these used 15 vCPU-minutes."]}}